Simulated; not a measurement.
{"material": "amorphous SiO₂/largely crystalline HfO₂ with an oxide layer of 75% Th and 25% Ge", "family": "dipole layers between amorphous silica and largely crystalline hafnia", "design": {"dopant": "Ge", "codopant": "Th", "share": 75}, "added_cations_1e14_per_cm2": {"Ge": 1.81, "Th": 5.44}, "method": "Learned potentials made this structure. NEP89 quenched the two films, and PET-MAD relaxed them, and then, with every mass set to 25 u, melted the middle of the stack at 5000 K, held it at 3200 K for 4.5 ps, cooled it to 1400 K in 9 ps and then to 100 K, and relaxed it. r²SCAN at 500 eV (PAW, Γ point, dipole correction) then relaxed it for up to 12 steps, towards 0.12 eV/Å. Atoms tagged 0 stayed where the potentials put them, and those tagged 2 moved as one body. The undoped stacks' and crystalline oxides' values were calculated beforehand in the DFT code, with the same PAW files. A threshold shift is the vacuum step of a blank, which is the same stack with a layer of HfO₂, less this stack's.", "check_against_measurements": "This method missed its check: for six elements, differences between mean shifts were 0.32 V off, where 0.25 was allowed and predicting no change gives 0.44. That supports a large change's direction, and not its size. The other quantities are unchecked. No measured shift was compared for Ge. No measured shift was compared for Th.", "limits": "There is no silicon channel, gate metal or fixed charge, and the layer was put at the interface by hand. The potentials have no explicit long-range electrostatics. PET-MAD's energies favour large dipoles more than r²SCAN's do, so it probably exaggerates differences between layers. The slab's free faces can set its gap. The melt's height is fixed by an assumed volume for each oxide, which the added thickness mostly repeats.", "note": "This is one small glass. Its step scatters from glass to glass by 0.6 to 1.2 V, depending on the layer, so only the mean of many is a prediction. A state's shares are as the DFT code divides it among the atoms, and another division would give other shares.", "zero_of_the_shifts": "The blank only adds HfO₂ to HfO₂, which should shift nothing, yet its vacuum step lies 0.26 ± 0.05 V from that of the stack with no layer, for an unknown cause. So the zero of these shifts is unsure by about that much, and those from the blank were mostly more negative than the measured ones.", "threshold_shift_of_all_cells_V": {"mean": -0.305, "standard_error": 0.062, "cells": 126, "mean_from_the_stack_with_no_layer": -0.036}, "r2SCAN": {"vacuum_step_hafnia_less_silica_eV": -1.777, "slab_gap_eV": 4.207, "highest_filled_state_shares": {"O": 0.94, "Si": 0.02, "Hf": 0.01, "Th": 0.03, "Ge": 0.0}, "lowest_empty_state_shares": {"O": 0.4, "Si": 0.0, "Hf": 0.6, "Th": 0.0, "Ge": 0.0}, "threshold_shift_V": 1.009, "largest_force_left_eV_per_angstrom": 0.097, "dopants": {"Ge": {"effective_coordination_number": 3.96, "oxygen_bond_angstrom": 1.749, "share_of_its_oxygens_on_Si": 0.25, "share_of_its_oxygens_on_Hf": 0.38}, "Th": {"effective_coordination_number": 5.67, "oxygen_bond_angstrom": 2.359, "share_of_its_oxygens_on_Si": 0.27, "share_of_its_oxygens_on_Hf": 0.62}}, "Si_O_Si_bridges": 39, "oxygens_on_one_Si": 18, "O_O_bonds": 0}, "structure_from_the_learned_potentials": {"cell_angstrom": [10.5, 10.5, 30.0], "elements": "O Si Si O O Si Si O O Si O O O O O O Si Si O O O O O Si O O O O O Si O O Si Si Si O O O O O Si O Si O O Si O Si O O O O O O Si Si Si O Si O Si O O O O O Si Si Si O O O O O Hf O O O O O Hf O Hf O Hf O O O O Hf O O O O O Hf O Hf Hf O Hf O O Hf Hf O O O O Hf O O Hf O O Hf Hf O Hf Hf O Hf Hf O O O Hf O O O O Hf O Hf O O Hf Hf O O O O O O O Th O O O O Ge O Th O O Th O Ge O O Th O O O O O Th Th", "tags": "100010010110110111110011000011111010011100101100100110011100101100100111222212212121221211222221122221211212112212211212111111212112211222111111111111111111111111111111", "positions_angstrom": [[6.947, 3.533, 13.429], [0.858, 0.258, 6.73], [0.683, 7.931, 6.382], [0.767, 7.976, 8.012], [1.495, 2.006, 14.16], [5.648, 7.048, 6.636], [1.409, 3.101, 6.795], [7.887, 5.67, 14.76], [6.904, 7.275, 5.584], [2.906, 3.245, 17.392], [4.355, 9.52, 11.072], [8.52, 2.298, 8.257], [9.481, 4.244, 17.142], [4.046, 4.397, 17.569], [2.857, 6.079, 8.102], [10.401, 1.805, 16.448], [8.171, 4.599, 13.556], [4.456, 1.314, 20.041], [2.512, 0.21, 12.424], [2.032, 9.235, 10.254], [10.346, 3.455, 6.537], [1.143, 9.414, 5.848], [3.009, 1.452, 10.192], [9.159, 0.136, 10.966], [4.306, 6.373, 5.981], [8.108, 4.556, 7.036], [7.948, 8.412, 7.669], [8.141, 2.042, 5.784], [8.142, 9.759, 11.828], [8.049, 2.783, 9.696], [0.018, 5.869, 10.681], [2.542, 6.151, 10.781], [5.39, 8.318, 10.61], [8.178, 8.204, 6.048], [7.518, 8.581, 12.738], [1.36, 10.481, 8.253], [1.685, 6.778, 5.854], [8.133, 1.345, 10.464], [6.352, 9.22, 9.646], [4.581, 3.697, 14.751], [8.206, 0.493, 6.338], [6.148, 6.028, 7.785], [1.344, 5.281, 11.43], [6.993, 0.261, 7.433], [1.802, 3.282, 18.573], [2.992, 10.414, 10.9], [1.627, 2.932, 8.382], [8.802, 3.104, 6.861], [9.969, 9.681, 9.864], [5.395, 8.51, 7.366], [6.852, 3.969, 9.287], [6.517, 9.085, 13.903], [4.703, 6.988, 9.905], [9.749, 0.4, 6.852], [2.838, 5.842, 6.508], [2.518, 3.014, 9.785], [9.026, 5.291, 10.684], [8.297, 6.018, 9.413], [6.639, 9.308, 8.101], [1.596, 1.596, 6.162], [6.045, 2.965, 14.666], [2.412, 4.269, 6.222], [6.401, 7.793, 11.768], [10.289, 0.839, 11.934], [9.667, 7.594, 5.859], [8.064, 9.692, 5.343], [3.551, 5.837, 9.568], [0.899, 9.18, 9.103], [7.376, 5.182, 8.353], [9.158, 3.694, 10.422], [6.915, 3.301, 16.032], [3.724, 4.163, 9.588], [4.59, 6.544, 22.846], [4.26, 8.293, 24.656], [3.111, 10.044, 24.231], [7.068, 4.794, 24.61], [6.129, 4.756, 21.02], [9.513, 8.296, 24.654], [7.111, 10.047, 22.651], [3.262, 1.742, 16.898], [0.447, 1.294, 23.124], [0.926, 6.474, 18.852], [5.704, 4.793, 23.132], [1.148, 9.895, 18.826], [3.114, 3.043, 24.228], [1.816, 4.799, 24.607], [1.629, 3.695, 11.006], [7.117, 6.538, 22.649], [3.974, 10.37, 19.414], [7.321, 10.06, 20.551], [4.587, 3.044, 22.838], [4.586, 10.046, 22.846], [9.838, 6.547, 22.841], [1.815, 1.294, 24.597], [9.512, 4.799, 24.657], [2.102, 10.101, 20.564], [0.711, 8.265, 20.852], [8.367, 6.544, 24.234], [5.702, 1.296, 23.135], [9.51, 1.29, 24.652], [8.365, 3.045, 24.239], [4.79, 2.636, 19.227], [1.862, 3.048, 22.644], [9.932, 5.039, 19.017], [4.776, 4.694, 19.491], [7.117, 3.044, 22.652], [2.226, 3.807, 15.996], [9.838, 3.048, 22.848], [3.036, 1.556, 20.803], [0.22, 3.655, 15.533], [9.831, 10.044, 22.836], [7.071, 8.294, 24.602], [3.503, 1.984, 14.863], [1.862, 10.041, 22.643], [1.866, 6.543, 22.644], [7.802, 3.336, 20.573], [7.424, 6.759, 20.436], [4.256, 1.298, 24.656], [4.628, 8.315, 19.182], [3.114, 6.543, 24.232], [3.733, 8.586, 17.35], [1.47, 2.979, 20.543], [2.155, 6.478, 20.544], [6.026, 6.514, 18.969], [0.701, 4.883, 20.928], [3.58, 6.483, 19.026], [0.452, 4.798, 23.129], [2.619, 7.693, 14.907], [1.818, 8.296, 24.601], [9.75, 3.12, 19.65], [8.59, 8.486, 20.404], [8.365, 10.043, 24.233], [7.068, 1.298, 24.611], [10.255, 8.318, 18.926], [5.992, 8.309, 20.996], [4.258, 4.79, 24.651], [0.451, 8.297, 23.126], [5.7, 8.295, 23.132], [9.074, 9.742, 17.998], [5.721, 1.018, 21.028], [0.616, 8.241, 16.839], [8.672, 5.177, 20.691], [7.987, 1.335, 19.902], [3.183, 4.612, 20.662], [8.319, 5.397, 12.139], [6.966, 5.699, 16.728], [0.599, 5.732, 15.712], [4.95, 6.493, 15.977], [6.95, 8.083, 16.509], [3.303, 10.426, 15.141], [0.975, 0.611, 13.188], [7.201, 3.892, 18.739], [4.836, 8.713, 15.176], [1.162, 5.696, 12.967], [7.121, 0.506, 16.609], [2.703, 6.385, 16.702], [8.743, 6.674, 18.585], [7.473, 9.493, 17.339], [5.439, 1.458, 14.47], [0.568, 9.839, 14.341], [8.4, 2.096, 17.557], [0.637, 1.193, 21.041], [6.418, 9.482, 18.805], [8.842, 7.849, 13.345], [3.214, 8.315, 20.657], [9.526, 3.807, 13.984], [1.522, 10.222, 16.519], [0.3, 7.352, 14.252]]}, "structure_after_r2SCAN": {"cell_angstrom": [10.5, 10.5, 30.0], "elements": "O Si Si O O Si Si O O Si O O O O O O Si Si O O O O O Si O O O O O Si O O Si Si Si O O O O O Si O Si O O Si O Si O O O O O O Si Si Si O Si O Si O O O O O Si Si Si O O O O O Hf O O O O O Hf O Hf O Hf O O O O Hf O O O O O Hf O Hf Hf O Hf O O Hf Hf O O O O Hf O O Hf O O Hf Hf O Hf Hf O Hf Hf O O O Hf O O O O Hf O Hf O O Hf Hf O O O O O O O Th O O O O Ge O Th O O Th O Ge O O Th O O O O O Th Th", "tags": "100010010110110111110011000011111010011100101100100110011100101100100111222212212121221211222221122221211212112212211212111111212112211222111111111111111111111111111111", "positions_angstrom": [[6.828, 3.264, 13.202], [0.858, 0.258, 6.73], [0.683, 7.931, 6.382], [0.767, 7.976, 8.012], [1.29, 2.0, 14.067], [5.648, 7.048, 6.636], [1.409, 3.101, 6.795], [7.378, 5.465, 14.597], [6.904, 7.275, 5.584], [2.841, 3.156, 17.272], [4.314, 9.535, 11.08], [8.52, 2.298, 8.257], [9.334, 4.041, 16.982], [3.977, 4.358, 17.382], [2.857, 6.079, 8.102], [10.22, 1.631, 16.29], [7.911, 4.47, 13.429], [4.093, 1.213, 19.852], [2.436, 0.318, 12.371], [1.995, 9.243, 10.284], [10.346, 3.455, 6.537], [1.143, 9.414, 5.848], [3.044, 1.439, 10.127], [9.072, 0.098, 10.898], [4.306, 6.373, 5.981], [8.108, 4.556, 7.036], [7.948, 8.412, 7.669], [8.141, 2.042, 5.784], [8.137, 9.684, 11.817], [8.011, 2.756, 9.69], [-0.058, 5.814, 10.872], [2.451, 6.1, 10.761], [5.325, 8.322, 10.586], [8.178, 8.204, 6.048], [7.391, 8.557, 12.724], [1.36, 10.481, 8.253], [1.685, 6.778, 5.854], [8.014, 1.284, 10.407], [6.31, 9.218, 9.638], [4.532, 3.564, 14.66], [8.206, 0.493, 6.338], [6.148, 6.028, 7.785], [1.327, 5.171, 11.473], [6.993, 0.261, 7.433], [1.719, 3.229, 18.449], [2.967, 10.442, 10.879], [1.627, 2.932, 8.382], [8.802, 3.104, 6.861], [9.936, 9.648, 9.828], [5.395, 8.51, 7.366], [6.852, 3.969, 9.287], [6.377, 9.114, 13.842], [4.624, 6.998, 9.898], [9.749, 0.4, 6.852], [2.838, 5.842, 6.508], [2.53, 2.995, 9.762], [8.961, 5.228, 10.7], [8.336, 5.99, 9.391], [6.639, 9.308, 8.101], [1.596, 1.596, 6.162], [5.92, 2.712, 14.443], [2.412, 4.269, 6.222], [6.304, 7.766, 11.74], [10.198, 0.894, 11.793], [9.667, 7.594, 5.859], [8.064, 9.692, 5.343], [3.503, 5.822, 9.577], [0.899, 9.18, 9.103], [7.376, 5.182, 8.353], [9.137, 3.634, 10.434], [6.807, 2.999, 15.806], [3.721, 4.157, 9.589], [4.229, 6.424, 22.655], [3.899, 8.173, 24.466], [2.751, 9.924, 24.04], [6.708, 4.674, 24.42], [5.804, 4.595, 20.826], [9.152, 8.177, 24.463], [6.751, 9.927, 22.46], [3.168, 1.672, 16.732], [0.087, 1.174, 22.933], [0.565, 6.364, 18.66], [5.344, 4.673, 22.941], [0.786, 9.807, 18.65], [2.754, 2.923, 24.037], [1.456, 4.679, 24.416], [1.619, 3.615, 10.985], [6.757, 6.418, 22.458], [3.622, 10.27, 19.224], [6.99, 9.938, 20.367], [4.227, 2.924, 22.647], [4.225, 9.926, 22.655], [9.478, 6.427, 22.65], [1.454, 1.174, 24.406], [9.152, 4.679, 24.466], [1.749, 9.997, 20.378], [0.36, 8.15, 20.665], [8.007, 6.424, 24.043], [5.342, 1.176, 22.945], [9.15, 1.17, 24.461], [8.005, 2.925, 24.048], [4.393, 2.559, 19.045], [1.501, 2.928, 22.454], [9.578, 4.932, 18.821], [4.382, 4.62, 19.414], [6.757, 2.924, 22.462], [2.09, 3.738, 15.908], [9.477, 2.928, 22.658], [2.687, 1.446, 20.636], [0.074, 3.581, 15.393], [9.471, 9.924, 22.645], [6.71, 8.174, 24.412], [3.326, 1.907, 14.699], [1.501, 9.921, 22.453], [1.506, 6.423, 22.453], [7.503, 3.189, 20.384], [7.103, 6.639, 20.235], [3.896, 1.178, 24.466], [4.288, 8.202, 19.029], [2.754, 6.423, 24.041], [3.476, 8.455, 17.183], [1.108, 2.869, 20.349], [1.772, 6.396, 20.368], [5.661, 6.365, 18.81], [0.353, 4.784, 20.736], [3.206, 6.366, 18.867], [0.092, 4.678, 22.939], [2.301, 7.688, 14.798], [1.458, 8.176, 24.41], [9.512, 2.991, 19.494], [8.245, 8.376, 20.233], [8.005, 9.923, 24.042], [6.708, 1.178, 24.421], [9.913, 8.203, 18.7], [5.644, 8.182, 20.815], [3.898, 4.67, 24.46], [0.091, 8.177, 22.935], [5.34, 8.175, 22.941], [8.701, 9.622, 17.821], [5.369, 0.923, 20.824], [0.231, 8.196, 16.659], [8.327, 5.042, 20.525], [7.693, 1.194, 19.728], [2.853, 4.582, 20.624], [8.073, 5.313, 12.045], [6.369, 5.45, 16.494], [0.404, 5.649, 15.592], [4.556, 6.438, 15.661], [6.56, 7.9, 16.377], [3.037, 10.38, 15.02], [0.827, 0.606, 13.065], [7.024, 3.699, 18.527], [4.588, 8.7, 15.013], [1.245, 5.463, 13.035], [6.769, 0.348, 16.447], [2.44, 6.285, 16.542], [8.394, 6.561, 18.44], [7.103, 9.328, 17.164], [5.195, 1.272, 14.192], [0.356, 9.793, 14.127], [8.188, 1.905, 17.361], [0.289, 1.066, 20.86], [6.07, 9.349, 18.64], [8.621, 7.71, 13.34], [2.864, 8.218, 20.489], [9.326, 3.828, 13.897], [1.198, 10.159, 16.352], [0.155, 7.257, 14.061]]}, "run_times": ["melt and quench of 2 cells with the learned potential PET-MAD, 64 runs (168 atoms): 3,576 to 6,918 s each on 4 vCPUs (AMD EPYC, Intel Xeon).", "r²SCAN relaxation, 127 runs (168 atoms): 183 to 1,219 s each on 16 vCPUs (AMD EPYC, Intel Xeon).", "HSE06 single point, 4 runs (168 atoms): 518 to 1,259 s each on 16 vCPUs (AMD EPYC, Intel Xeon)."]}